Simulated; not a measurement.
{"series": "C at the asymmetric 52.2° boundary (3 -4 0)/(2 -11 10) (Σ75) of Cu (fcc)", "what_changes": "the coverage", "about": "These values are gathered from the members' own records, and the series may have further members that aren't given here. A pair of members is compared in the methods that have both. The methods disagree on it if two put it in opposite orders, each by more than any stated margin, and it's otherwise too close to tell if one is within that margin. Signs are counted likewise. A percentage is null where the mean size is within the margin. Agreement between methods doesn't show that they're right.", "quantities": [{"quantity": "the added specific resistance at 300 K, in fΩ m²", "methods_and_checks": ["Plane-wave DFT, of one flat boundary in a small repeat, which r²SCAN relaxed from learned potentials' proposals. Clean, it has about 0.2 fΩ m² in r²SCAN. A resistance is from the Landauer transmission, and leaves out the perfect crystals' ballistic one. We found no usable measurement of what a known amount of an impurity adds to a boundary's resistance. On elemental metals' clean boundaries this method missed its lab check, as in earlier studies, since real polycrystals resisted up to several times as much. These energies haven't been compared with measurements."], "members": [{"member": "2.09 per nm²", "note": "Atoms in the middle between the two boundaries lie up to 0.2 Å from the crystal's sites, so the junction is strained where it meets the perfect crystals, and a longer cell may give other values. In r²SCAN, PBEsol and LAK: a crystal's potential in the slab strays from its bulk's by over 0.15 eV somewhere, so the slab may be too short.", "r²SCAN": 0.113, "PBEsol": 0.111, "LAK": 0.113}, {"member": "4.17 per nm²", "note": "The host has changed its form, which the added resistance includes. With the guests taken out again, r²SCAN relaxes it to 0.14 eV a repeat above the clean form, where it has 0.197 fΩ m² against the clean form's 0.196. Fewer than two of the independent searches ended on a form that r²SCAN puts within 0.03 J/m² of this one, so a lower one may well exist. ", "r²SCAN": 0.275, "PBEsol": 0.27, "LAK": 0.277}, {"member": "8.34 per nm²", "note": "The host has changed its form, which the added resistance includes. With the guests taken out again, r²SCAN relaxes it to 0.24 eV a repeat above the clean form, where it has 0.205 fΩ m² against the clean form's 0.196. Fewer than two of the independent searches ended on a form that r²SCAN puts within 0.03 J/m² of this one, so a lower one may well exist. ", "r²SCAN": 0.38, "PBEsol": 0.368, "LAK": 0.393}], "agreement": {"margin": 0.003, "all methods": {"on_each_member's_sign": {"agree": 3, "disagree": 0}, "on_each_pair's_order": {"agree": 3, "disagree": 0}}, "PBEsol against r²SCAN": {"on_each_member's_sign": {"agree": 3, "disagree": 0}, "on_each_pair's_order": {"agree": 3, "disagree": 0}, "mean_difference": -0.00633, "mean_absolute_difference_as_percent_of_the_mean_size": 2.5, "mean_absolute_difference_in_changes_between_members_as_percent_of_their_mean_size": 3.7}, "LAK against r²SCAN": {"on_each_member's_sign": {"agree": 3, "disagree": 0}, "on_each_pair's_order": {"agree": 3, "disagree": 0}, "mean_difference": 0.005, "mean_absolute_difference_as_percent_of_the_mean_size": 2.0, "mean_absolute_difference_in_changes_between_members_as_percent_of_their_mean_size": 4.9}}}, {"quantity": "the segregation energy from the bulk, in eV for each guest, which favours the boundary if negative", "methods_and_checks": ["Plane-wave DFT, of one flat boundary in a small repeat, which r²SCAN relaxed from learned potentials' proposals. Clean, it has about 0.2 fΩ m² in r²SCAN. A resistance is from the Landauer transmission, and leaves out the perfect crystals' ballistic one. We found no usable measurement of what a known amount of an impurity adds to a boundary's resistance. On elemental metals' clean boundaries this method missed its lab check, as in earlier studies, since real polycrystals resisted up to several times as much. These energies haven't been compared with measurements."], "members": [{"member": "2.09 per nm²", "note": "Atoms in the middle between the two boundaries lie up to 0.2 Å from the crystal's sites, so the junction is strained where it meets the perfect crystals, and a longer cell may give other values. In r²SCAN, PBEsol and LAK: a crystal's potential in the slab strays from its bulk's by over 0.15 eV somewhere, so the slab may be too short.", "r²SCAN": -1.34, "PBEsol": -1.28, "RPBE": -1.16}, {"member": "4.17 per nm²", "note": "The host has changed its form, which the added resistance includes. With the guests taken out again, r²SCAN relaxes it to 0.14 eV a repeat above the clean form, where it has 0.197 fΩ m² against the clean form's 0.196. Fewer than two of the independent searches ended on a form that r²SCAN puts within 0.03 J/m² of this one, so a lower one may well exist. ", "r²SCAN": -1.32, "PBEsol": -1.26, "RPBE": -1.14}, {"member": "8.34 per nm²", "note": "The host has changed its form, which the added resistance includes. With the guests taken out again, r²SCAN relaxes it to 0.24 eV a repeat above the clean form, where it has 0.205 fΩ m² against the clean form's 0.196. Fewer than two of the independent searches ended on a form that r²SCAN puts within 0.03 J/m² of this one, so a lower one may well exist. ", "r²SCAN": -1.39, "PBEsol": -1.34, "RPBE": -1.27}], "agreement": {"margin": 0.1, "all methods": {"on_each_member's_sign": {"agree": 3, "disagree": 0}, "on_each_pair's_order": {"agree": 0, "disagree": 0, "too_close_to_tell": 3}}, "PBEsol against r²SCAN": {"on_each_member's_sign": {"agree": 3, "disagree": 0}, "on_each_pair's_order": {"agree": 0, "disagree": 0, "too_close_to_tell": 3}, "mean_difference": 0.0567, "mean_absolute_difference_as_percent_of_the_mean_size": 4.2, "mean_absolute_difference_in_changes_between_members_as_percent_of_their_mean_size": null}, "RPBE against r²SCAN": {"on_each_member's_sign": {"agree": 3, "disagree": 0}, "on_each_pair's_order": {"agree": 0, "disagree": 0, "too_close_to_tell": 3}, "mean_difference": 0.16, "mean_absolute_difference_as_percent_of_the_mean_size": 11.9, "mean_absolute_difference_in_changes_between_members_as_percent_of_their_mean_size": null}}}]}